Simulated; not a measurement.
{"formula": "Mg2Au3Sn", "space_group": "P4/mmm", "property": "electric field gradients and quadrupole couplings", "method": {"name": "r²SCAN", "program": "dft", "known_error": "These runs use's own PAW data, which differ from the ground state's."}, "notes": ["The gradients are for atoms at rest. Vzz is the tensor's principal value of largest size. A coupling is the size of eQVzz/h, for the isotope's tabulated quadrupole moment Q (Stone, IAEA, INDC(NDS)-0833, 2021). A site's number counts its element's sites in the structure's order.", "Spin–orbit coupling is left out, which can move the gradients at and beside Au and Sn. In our tests it moved some heavy elements' by next to nothing, and Bi's in Bi₂Se₃ by over half."], "caution": "Some of these results are doubtful; see the notes after them.", "values": {"sites": {"Mg": {"Vzz_1e21_V_per_m2": 0.43, "asymmetry": 0.0, "isotope": "25Mg", "quadrupole_coupling_size_MHz": 2.07, "highest_NQR_line_MHz": 0.622}, "Au1": {"Vzz_1e21_V_per_m2": -15.4, "asymmetry": 0.0, "Vzz_axis": "along c (towards a neighbouring Au)", "isotope": "197Au", "quadrupole_coupling_size_MHz": 203, "highest_NQR_line_MHz": 102}, "Au2": {"Vzz_1e21_V_per_m2": -11.1, "asymmetry": 0.0, "Vzz_axis": "along c (towards a neighbouring Au)", "isotope": "197Au", "quadrupole_coupling_size_MHz": 147, "highest_NQR_line_MHz": 73.3}, "Sn": {"Vzz_1e21_V_per_m2": -9.55, "asymmetry": 0.0}}}, "structure": {"cell": {"a": 3.452, "c": 9.483}, "sites": [["Mg", "2g", 0, 0, 0.1612], ["Au", "1c", 0.5, 0.5, 0], ["Au", "2h", 0.5, 0.5, 0.3085], ["Sn", "1b", 0, 0, 0.5]], "relaxed_in": "r²SCAN", "starting_structure": "a calculated one from the Alexandria database"}, "ground_state": {"method": "r²SCAN", "program": "dft", "energy_above_hull_meV_per_atom": 81, "magnetic_order": "none"}, "notes_on_the_results": {"notes": ["By Löwdin's projections in the DFT code, Au1's d orbitals hold 9.81 electrons, and dxy + dx²−y² − (dxz + dyz)/2 − dz² is +0.03, with z along the axis of Vzz; Au2's d orbitals hold 9.76 electrons, and dxy + dx²−y² − (dxz + dyz)/2 − dz² is +0.01, with z along the axis of Vzz. These counts move charge from anions to cations, so they compare only between sites with like neighbours, and to about 0.03 electron. A positive imbalance makes Vzz more positive, but uneven p orbitals, which aren't counted, often outweigh it.", "The gradient at Au1 and Au2 is less sure than the known error says. Those of linear gold(I) were 11 to 38% too small, and those of square-planar gold(III) up to 1.9 mm/s off, most of all where the measured one is near zero.", "At Mg and Sn, a coarser mesh of k-points may change the gradient by up to a quarter, or by 0.04 × 10²¹ V/m² where it is small."]}, "run_times": {"this_property": ["r²SCAN single point with electric field gradients (6 atoms, 3,468 k-points): 61 s on 4 vCPUs (Intel Xeon).", "r²SCAN single point with electric field gradients on a coarser k-mesh as a check (6 atoms, 1,620 k-points): 19 s on 4 vCPUs (Intel Xeon).", "r²SCAN single point (6 atoms, 768 k-points): 16 s on 4 vCPUs (AMD EPYC).", "Together these used 6.4 vCPU-minutes."]}}